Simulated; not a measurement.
{"formula": "Sc3AuC", "space_group": "Imma", "property": "Mössbauer parameters", "of": {"nucleus": "197Au"}, "method": {"name": "r²SCAN", "program": "dft", "known_error": "Those of linear gold(I) were 11 to 38% too small, and those of square-planar gold(III) up to 1.9 mm/s off, most of all where the measured one is near zero."}, "notes": ["Spin–orbit coupling is left out, which can move the gradients at and beside Au. In our tests it moved some heavy elements' by next to nothing, and Bi's in Bi₂Se₃ by over half.", "The line was fitted to shifts from −1.47 to +2.45 mm/s, so one outside that range may be further off."], "structure": {"cell": {"a": 6.39, "b": 8.822, "c": 6.344}, "sites": [["Sc", "4e", 0, 0.25, 0.0771], ["Sc", "8g", 0.25, 0.5409, 0.25], ["Au", "4e", 0, 0.25, 0.5105], ["C", "4a", 0, 0, 0]], "relaxed_in": "r²SCAN", "starting_structure": "a calculated one from the Open Quantum Materials Database"}, "values": {"sites": {"Au": {"isomer_shift_mm_per_s": null, "quadrupole_splitting_mm_per_s": -1.94, "Vzz_1e21_V_per_m2": -17.3, "asymmetry": 0.58, "Vzz_axis": "along a"}}}, "ground_state": {"method": "r²SCAN", "program": "dft", "energy_above_hull_meV_per_atom": 0, "magnetic_order": "none"}, "notes_on_the_results": {"notes": ["The parameters are for atoms at rest. Velocities are for the γ ray of 77.3 keV. The splitting has the sign of eQVzz, for the ground level's tabulated quadrupole moment Q of +547 mb (Stone, IAEA, INDC(NDS)-0833, 2021).", "At Au the isomer shift comes out as +5.99 mm/s.", "By Löwdin's projections in the DFT code, Au's d orbitals hold 9.56 electrons, and dxy + dx²−y² − (dxz + dyz)/2 − dz² is 0.00, with z along the axis of Vzz. These counts move charge from anions to cations, so they compare only between sites with like neighbours, and to about 0.03 electron. A positive imbalance makes Vzz more positive, but uneven p orbitals, which aren't counted, often outweigh it.", "The isomer shift is against a source in Pt, from the density at the nucleus by a straight line that is fitted to the measured shifts of 12 sites. It misses those by nearly a fifth of their range, so the shift isn't given as a value.", "The remaining notes are on the crystal's structure and ground state.", "The crystal's relaxation began in space group Pnma with 20 atoms in the primitive cell, and ended within 0.03 Å of the higher symmetry of space group Imma."]}, "run_times": {"this_property": ["r²SCAN single point with electric field gradients (10 atoms, 13×13×13 k-mesh): 2.9 min on 4 vCPUs (Intel Xeon).", "r²SCAN single point with electric field gradients on a coarser k-mesh as a check (10 atoms, 10×10×10 k-mesh): 83 s on 4 vCPUs (Intel Xeon).", "r²SCAN single point (10 atoms, 8×8×8 k-mesh): 30 s on 4 vCPUs (Intel Xeon).", "Together these used 19 vCPU-minutes."]}}